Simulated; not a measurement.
{"formula": "SnWF5", "space_group": "C2/c", "property": "electric field gradients and quadrupole couplings", "method": {"name": "r²SCAN+U (U = 3 eV on W)", "program": "dft", "known_error": "In our tests on 74 crystals, none a known magnet or with a U, 83 quadrupole couplings lay typically 10% from the measured ones, but small ones can be far off, and in four salts with nearly degenerate d orbitals Fe's Mössbauer splittings were mostly 1.6 to 3 times too large."}, "notes": ["The gradients are for atoms at rest. Vzz is the tensor's principal value of largest size. A site's number counts its element's sites in the structure's order.", "Spin–orbit coupling is left out, which can move the gradients at and beside Sn and W. In our tests it moved some heavy elements' by next to nothing, and Bi's in Bi₂Se₃ by over half.", "We haven't compared a gradient at W with measurement, so the known error doesn't cover it.", "The gradients are those of the magnetic state, whose order, uneven filling of the orbitals or slight distortion can give a site a gradient or an asymmetry that the structure's symmetry forbids. Where it makes a site's atoms differ, the largest is given.", "The remaining notes are on the crystal's structure and ground state.", "The gap in r²SCAN+U may be too narrow, but a U on Mo or W can also open a gap in a crystal that is really a metal.", "The magnetic orders were compared without spin–orbit coupling, which is strong on W, and can change which is lowest.", "r²SCAN+U can choose the wrong magnetic order, or give one to a crystal that really has none."], "caution": "The crystal's structure or ground state is in some doubt; see the notes after the results.", "structure": {"cell": {"a": 7.328, "b": 7.506, "c": 7.778, "beta": 97.89}, "sites": [["Sn", "4e", 0, 0.4608, 0.25], ["W", "4a", 0, 0, 0], ["F", "4e", 0, 0.8979, 0.25], ["F", "8f", 0.1036, 0.2346, 0.1218], ["F", "8f", 0.2745, 0.0698, 0.5091]], "relaxed_in": "r²SCAN+U (U = 3 eV on W)", "starting_structure": "a calculated one from the Alexandria database"}, "values": {"sites": {"Sn": {"Vzz_1e21_V_per_m2": -15.2, "asymmetry": 0.63}, "W": {"Vzz_1e21_V_per_m2": -10.1, "asymmetry": 0.45}, "F1": {"Vzz_1e21_V_per_m2": 11.6, "asymmetry": 0.28, "Vzz_axis": "along c"}, "F2": {"Vzz_1e21_V_per_m2": 11.3, "asymmetry": 0.25, "Vzz_axis": "at 16° to its shortest bond (to W)"}, "F3": {"Vzz_1e21_V_per_m2": 8.65, "asymmetry": 0.68, "Vzz_axis": "towards a neighbouring W"}}}, "ground_state": {"method": "r²SCAN+U", "program": "dft", "energy_above_hull_meV_per_atom": 25, "magnetic_order": "antiferromagnetic"}, "notes_on_the_results": {"notes": ["By Löwdin's projections, F1's p orbital along the axis of Vzz holds 1.77 electrons, and the two across it 1.93 each on average; F2's p orbital along the axis of Vzz holds 1.77 electrons, and the two across it 1.93 each on average; F3's p orbital along the axis of Vzz holds 1.79 electrons, and the two across it 1.92 each on average. These counts move charge from anions to cations, so they compare only between sites with like neighbours, and to about 0.03 electron. In our tests an imbalance of under 0.2 electron followed the gradient poorly.", "The remaining notes are on the crystal's structure and ground state.", "The crystal's relaxation moved far from the starting structure.", "The lowest calculated mixture of competing phases rests on the fitted energy of W, with which that metal's compounds are usually off by 0.1 eV for each of its atoms, and seldom by over 0.3. Alloys and other metal-rich compounds of W are left out in r²SCAN+U, and one of them might lower the mixture."]}, "run_times": {"this_property": ["r²SCAN+U single point with electric field gradients (28 atoms, 90 k-points, spin-polarised): 35 s on 16 vCPUs (AMD EPYC).", "r²SCAN+U single point (28 atoms, 90 k-points, spin-polarised): 28 s on 16 vCPUs (AMD EPYC).", "Together these used 17 vCPU-minutes."]}}